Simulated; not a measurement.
{"material": "Co(0001) on AlPO₄(10−12) (berlinite structure)", "family": "metal films on oxides and halides", "design": {"metal": "Co(0001)", "substrate": "AlPO4(10-12)"}, "interface": "Co(0001) on AlPO₄(10−12) (berlinite structure)", "metal_structure": "hcp", "model": "A clean film on a clean face, at 0 K. It is strained to a common cell with at least six of its atoms to a layer, and never to a smaller one or a multiple of that, even where the two lattices match, so it usually meets the face at many different sites. The work of adhesion is the work to part them, or twice the metal's surface energy if that is less. The contact angle follows from it by the Young–Dupré equation.", "method": "r²SCAN+rVV10 with PAW, in the DFT code. The learned potential PET-MAD searched for the face's reconstruction and the film's placing, and DFT relaxed the lowest that it found, with the ceramic's lower half held and the film's outer layers rigid. There is no dipole correction. The search had left different reconstructions on the slab's top and its underside, and the film was laid on each. The first is the top's, and the second is the underside's, copied to the top. The work is counted from the more stable interface, which is the second, to the lower of the two bare slabs and of the two free films. The structures, the distances and the work before the sides relax are that interface's. The ceramic's surface energy is that of a slab with the lower of those two reconstructions on both sides, by r²SCAN+rVV10, with its own PAW datasets and a smooth cutoff centred on 540 eV. Each material's crystal, the ceramic's surface energy and the metal's were calculated once beforehand, and aren't among this design's timed runs. The crystals are from the DFT code, and a surface energy whose method isn't given above is from the DFT code.", "check_against_measurements": {"summary": "The work of adhesion was compared with published wetting, mostly read at second hand (Harding 1970, Ogino 1973, Li 1992, Gladkikh 2015, and others). Nearly all is of liquid drops, whose works were divided by 0.78, the median ratio of the liquids' measured tensions to the calculated surface energies. On 46 pairs, changes were 0.73 J/m² off, against 0.84 for predicting none, but changes of substrate alone were no better than predicting none, and Fe, Co and Ni on silica came out about 1 J/m² too low. So the least change is supported only for a change of metal. A single contact angle, fitted to all pairs, does better, at 0.60. Pairs that reacted in the laboratory were left out, though some are allowed here, such as Ti on MgO. The angle was not scored, and the height and the barrier are unchecked. Three pairs that were found later, on Y₂O₃ and BaTiO₃, were missed by 0.4 to 0.6 J/m², and leave those figures nearly as they are. Only 16 of the listed crystals were compared, so the rest are unchecked, as are films of Sb, Bi and compounds.", "properties": {"work of adhesion": {"bar": "missed, with an error in a change of 0.73 J/m² where at most 0.45 was allowed, and 73% of signs right where 80% were needed", "least_change_taken_as_resolved": "0.8 J/m²"}}, "failed": {"a work of adhesion's change between two substrates": "an error in a change of 0.68 J/m², against a bar of 0.45 and 0.60 for predicting no change"}}, "warnings": ["The pair was screened for reactions by a potential with no spin, which can miss this metal's."], "caution": "Some of these results are doubtful; see the notes after them.", "work_of_adhesion_J_per_m2": 0.72, "work_to_part_J_per_m2": 0.72, "work_to_part_before_sides_relax_J_per_m2": 1.52, "work_to_part_by_PET_MAD_J_per_m2": 0.62, "given_back_as_sides_relax_J_per_m2": {"film": 0.05, "ceramic": 0.75}, "contact_angle_degrees": 136, "metal_surface_energy_J_per_m2": 2.55, "ceramic_surface_energy_mean_of_both_faces_J_per_m2": 1.08, "first_layer_above_highest_ceramic_atom_angstrom": 1.81, "first_layer_to_nearest_ceramic_atom": {"Co–O": {"least_angstrom": 2.08, "mean_angstrom": 2.86, "film_atoms": 26, "film_atoms_near_the_least": 6, "near_means_within_angstrom": 0.35}, "Co–Al": {"least_angstrom": 2.42, "mean_angstrom": 3.62, "film_atoms": 26, "film_atoms_near_the_least": 2, "near_means_within_angstrom": 0.35}, "Co–P": {"least_angstrom": 3.04, "mean_angstrom": 3.77, "film_atoms": 26, "film_atoms_near_the_least": 4, "near_means_within_angstrom": 0.35}}, "in_the_top_angstrom_of_a_cell_of_the_bare_face": "5 O, for the reconstruction under the film", "area_angstrom2": 135.0, "film_principal_strains": [0.0158, -0.0284], "angle_as_laid_between_film_shortest_in_plane_bond_and_face_shortest_repeat_degrees": 0.0, "k_mesh": [5, 1, 1], "electron_barrier_with_HSE06_edges_eV": 3.22, "ceramic_HSE06_gap_on_its_mesh_eV": 7.84, "barrier_range_over_the_middle_atoms_eV": 0.43, "barrier_definition": "The bulk's HSE06 conduction edge, lined up on the electrostatic potential at the slab's middle atoms, less the slab's r²SCAN+rVV10 Fermi level. The range is the span of those atoms' line-ups. That span is between single sites of a thin, relaxed slab, and isn't the mean's error. In 173 test designs the innermost atoms alone moved the mean by at most about 0.25 eV.", "crystals": ["AlPO₄ is indexed in P3221, with a = 4.892 Å, c = 10.889 Å, as DFT relaxed it. It started from the Crystallography Open Database's entry 9006404, which PET-MAD relaxed first."], "structure_relaxed_by_PET_MAD": {"cell_angstrom": [[-1.635, 4.611, 0.0], [-26.007, -9.221, 0.0], [0.0, 0.0, 27.669]], "elements": ["O", "O", "O", "O", "Al", "Al", "P", "P", "O", "O", "O", "O", "O", "O", "O", "O", "Al", "Al", "P", "P", "O", "O", "O", "O", "O", "O", "O", "O", "P", "P", "Al", "Al", "O", "O", "O", "O", "O", "O", "O", "O", "Al", "Al", "P", "P", "O", "O", "O", "O", "O", "O", "O", "O", "Al", "Al", "P", "P", "O", "O", "O", "O", "O", "O", "O", "O", "P", "P", "Al", "Al", "O", "O", "O", "O", "O", "O", "O", "O", "Al", "Al", "P", "P", "O", "O", "O", "O", "O", "O", "O", "O", "Al", "Al", "P", "P", "O", "O", "O", "O", "O", "O", "O", "O", "P", "P", "Al", "Al", "O", "O", "O", "O", "Co", "Co", "Co", "Co", "Co", "Co", "Co", "Co", "Co", "Co", "Co", "Co", "Co", "Co", "Co", "Co", "Co", "Co", "Co", "Co", "Co", "Co", "Co", "Co", "Co", "Co", "Co", "Co", "Co", "Co", "Co", "Co", "Co", "Co", "Co", "Co", "Co", "Co", "Co", "Co", "Co", "Co", "Co", "Co", "Co", "Co", "Co", "Co", "Co", "Co", "Co", "Co", "Co", "Co", "Co", "Co", "Co", "Co", "Co", "Co", "Co", "Co", "Co", "Co", "Co", "Co", "Co", "Co", "Co", "Co", "Co", "Co", "Co", "Co", "Co", "Co", "Co", "Co", "Co", "Co", "Co", "Co", "Co", "Co", "Co", "Co", "Co", "Co", "Co", "Co", "Co", "Co", "Co", "Co", "Co", "Co", "Co", "Co", "Co", "Co", "Co", "Co", "Co", "Co"], "positions_angstrom": [[-1.717, 0.103, 5.5], [-14.721, -4.508, 5.5], [-8.666, -0.375, 5.698], [-21.67, -4.986, 5.698], [-10.153, 0.272, 6.578], [-23.157, -4.339, 6.578], [-2.865, 0.334, 6.524], [-15.869, -4.277, 6.524], [-6.642, 1.108, 6.206], [-19.646, -3.502, 6.206], [-12.234, -3.357, 6.301], [-25.238, -7.967, 6.301], [-3.799, -0.872, 6.6], [-16.803, -5.483, 6.6], [-11.198, -1.119, 6.672], [-24.201, -5.73, 6.672], [-0.454, 0.154, 6.848], [-13.458, -4.457, 6.848], [-7.737, 0.216, 6.794], [-20.74, -4.394, 6.794], [-3.781, 1.554, 6.367], [-16.784, -3.057, 6.367], [-9.745, -3.112, 6.532], [-22.748, -7.723, 6.532], [-1.946, 0.547, 7.758], [-14.949, -4.064, 7.758], [-8.841, 1.001, 7.563], [-21.845, -3.61, 7.563], [-11.101, -2.605, 7.008], [-24.104, -7.215, 7.008], [-5.375, 2.04, 6.966], [-18.378, -2.571, 6.966], [-7.082, -0.817, 7.722], [-20.085, -5.428, 7.722], [-14.3, -1.015, 7.93], [-1.296, 3.596, 7.93], [-11.295, -2.778, 8.524], [-24.299, -7.388, 8.524], [-5.792, 1.951, 8.684], [-18.795, -2.66, 8.684], [-7.218, -1.161, 9.461], [-20.222, -5.771, 9.461], [-1.533, 3.453, 9.464], [-14.536, -1.158, 9.464], [-3.398, -0.469, 9.555], [-16.401, -5.079, 9.555], [-10.554, -0.31, 9.564], [-23.557, -4.921, 9.564], [-2.412, 2.233, 9.752], [-15.415, -2.377, 9.752], [-8.168, -2.576, 9.836], [-21.171, -7.186, 9.836], [-11.553, -1.703, 9.888], [-24.557, -6.314, 9.888], [-5.867, 2.903, 9.888], [-18.871, -1.707, 9.888], [-0.629, 0.097, 9.94], [-13.633, -4.514, 9.94], [-8.134, 0.193, 10.127], [-21.131, -4.417, 10.122], [-13.197, -1.268, 10.17], [-26.2, -5.879, 10.172], [-5.648, -1.237, 10.148], [-18.65, -5.86, 10.16], [-9.58, 0.611, 10.318], [-22.58, -4.001, 10.318], [-2.251, 0.603, 10.297], [-15.25, -4.007, 10.287], [-5.378, 2.134, 11.124], [-18.334, -2.482, 11.109], [-11.059, -2.569, 11.328], [-24.03, -7.141, 11.337], [-9.905, 0.545, 11.849], [-22.88, -4.074, 11.853], [-2.563, 0.639, 12.075], [-15.506, -3.966, 12.074], [-5.722, 1.95, 12.812], [-18.604, -2.703, 12.806], [-11.397, -2.535, 12.825], [-24.327, -7.172, 12.838], [-1.84, 2.79, 13.168], [-14.806, -1.815, 13.208], [-7.385, -1.512, 12.034], [-20.34, -6.135, 12.061], [-12.202, -3.757, 13.249], [-25.114, -8.42, 13.21], [-6.72, 0.557, 13.331], [-19.604, -4.091, 13.328], [-8.436, -2.682, 12.902], [-21.331, -7.336, 12.959], [-2.68, 1.522, 13.32], [-15.584, -3.118, 13.344], [-12.122, -1.251, 13.186], [-25.077, -5.926, 13.28], [-5.148, -1.342, 13.306], [-18.008, -5.961, 13.232], [-10.021, -2.53, 13.551], [-22.939, -7.151, 13.546], [-4.165, 1.92, 13.553], [-17.077, -2.777, 13.63], [-6.622, -0.96, 13.246], [-19.488, -5.608, 13.224], [-13.616, -0.745, 14.031], [-26.625, -5.406, 14.006], [-2.272, 0.755, 14.602], [-15.071, -3.914, 14.581], [-7.495, -1.785, 14.291], [-20.252, -6.485, 14.307], [-14.42, 3.596, 16.324], [-13.594, 1.272, 16.312], [-15.114, -0.662, 16.312], [-16.006, 1.646, 16.208], [-17.563, -0.228, 16.22], [-19.137, -2.203, 16.353], [-18.453, 2.058, 16.315], [-19.961, 0.105, 16.354], [-21.532, -1.889, 16.225], [-23.066, -3.859, 16.357], [-22.321, 0.449, 16.353], [-23.915, -1.521, 16.355], [-25.429, -3.507, 16.328], [-26.952, -5.418, 16.345], [-26.258, -1.167, 16.315], [-27.744, -3.095, 16.337], [-29.326, -5.066, 16.224], [-30.919, -7.042, 16.328], [-30.143, -2.8, 16.252], [-31.776, -4.75, 16.35], [-33.249, -6.674, 16.377], [-34.869, -8.654, 16.355], [-34.1, -4.328, 16.37], [-35.611, -6.329, 16.217], [-37.246, -8.313, 16.312], [-38.056, -5.974, 16.305], [-12.534, 0.387, 18.227], [-13.328, 2.675, 18.218], [-14.917, 0.747, 18.201], [-15.743, 3.021, 18.175], [-17.294, 1.12, 18.212], [-18.82, -0.808, 18.187], [-16.488, -1.19, 18.192], [-19.677, 1.475, 18.234], [-21.229, -0.509, 18.218], [-22.785, -2.445, 18.222], [-20.427, -2.792, 18.214], [-23.609, -0.153, 18.232], [-25.166, -2.096, 18.221], [-26.721, -4.035, 18.234], [-24.355, -4.41, 18.23], [-27.543, -1.75, 18.237], [-29.089, -3.694, 18.219], [-30.641, -5.63, 18.212], [-28.32, -6.002, 18.148], [-31.45, -3.325, 18.218], [-33.022, -5.272, 18.236], [-34.601, -7.252, 18.227], [-32.202, -7.58, 18.238], [-35.422, -4.962, 18.222], [-36.951, -6.879, 18.177], [-36.174, -9.206, 18.207], [-14.423, 3.601, 20.165], [-13.606, 1.296, 20.165], [-15.166, -0.655, 20.165], [-15.984, 1.65, 20.165], [-17.544, -0.3, 20.165], [-19.104, -2.251, 20.165], [-18.361, 2.005, 20.165], [-19.922, 0.054, 20.165], [-21.482, -1.896, 20.165], [-23.043, -3.847, 20.165], [-22.3, 0.409, 20.165], [-23.86, -1.542, 20.165], [-25.42, -3.492, 20.165], [-26.981, -5.443, 20.165], [-26.238, -1.187, 20.165], [-27.798, -3.138, 20.165], [-29.359, -5.088, 20.165], [-30.919, -7.039, 20.165], [-30.176, -2.783, 20.165], [-31.736, -4.734, 20.165], [-33.297, -6.684, 20.165], [-34.857, -8.635, 20.165], [-34.114, -4.379, 20.165], [-35.675, -6.329, 20.165], [-37.235, -8.28, 20.165], [-38.052, -5.975, 20.165], [-12.541, 0.409, 22.169], [-13.358, 2.714, 22.169], [-14.919, 0.764, 22.169], [-15.736, 3.069, 22.169], [-17.296, 1.118, 22.169], [-18.857, -0.832, 22.169], [-16.479, -1.187, 22.169], [-19.674, 1.473, 22.169], [-21.235, -0.478, 22.169], [-22.795, -2.428, 22.169], [-20.417, -2.783, 22.169], [-23.612, -0.123, 22.169], [-25.173, -2.074, 22.169], [-26.733, -4.024, 22.169], [-24.355, -4.379, 22.169], [-27.551, -1.719, 22.169], [-29.111, -3.67, 22.169], [-30.672, -5.62, 22.169], [-28.294, -5.975, 22.169], [-31.489, -3.315, 22.169], [-33.049, -5.265, 22.169], [-34.61, -7.216, 22.169], [-32.232, -7.571, 22.169], [-35.427, -4.911, 22.169], [-36.988, -6.861, 22.169], [-36.17, -9.167, 22.169]]}, "structure_relaxed_by_DFT": {"cell_angstrom": [[-1.635, 4.611, 0.0], [-26.007, -9.221, 0.0], [0.0, 0.0, 27.669]], "elements": ["O", "O", "O", "O", "Al", "Al", "P", "P", "O", "O", "O", "O", "O", "O", "O", "O", "Al", "Al", "P", "P", "O", "O", "O", "O", "O", "O", "O", "O", "P", "P", "Al", "Al", "O", "O", "O", "O", "O", "O", "O", "O", "Al", "Al", "P", "P", "O", "O", "O", "O", "O", "O", "O", "O", "Al", "Al", "P", "P", "O", "O", "O", "O", "O", "O", "O", "O", "P", "P", "Al", "Al", "O", "O", "O", "O", "O", "O", "O", "O", "Al", "Al", "P", "P", "O", "O", "O", "O", "O", "O", "O", "O", "Al", "Al", "P", "P", "O", "O", "O", "O", "O", "O", "O", "O", "P", "P", "Al", "Al", "O", "O", "O", "O", "Co", "Co", "Co", "Co", "Co", "Co", "Co", "Co", "Co", "Co", "Co", "Co", "Co", "Co", "Co", "Co", "Co", "Co", "Co", "Co", "Co", "Co", "Co", "Co", "Co", "Co", "Co", "Co", "Co", "Co", "Co", "Co", "Co", "Co", "Co", "Co", "Co", "Co", "Co", "Co", "Co", "Co", "Co", "Co", "Co", "Co", "Co", "Co", "Co", "Co", "Co", "Co", "Co", "Co", "Co", "Co", "Co", "Co", "Co", "Co", "Co", "Co", "Co", "Co", "Co", "Co", "Co", "Co", "Co", "Co", "Co", "Co", "Co", "Co", "Co", "Co", "Co", "Co", "Co", "Co", "Co", "Co", "Co", "Co", "Co", "Co", "Co", "Co", "Co", "Co", "Co", "Co", "Co", "Co", "Co", "Co", "Co", "Co", "Co", "Co", "Co", "Co", "Co", "Co"], "positions_angstrom": [[-1.717, 0.103, 5.5], [-14.721, -4.508, 5.5], [-8.666, -0.375, 5.698], [-21.67, -4.986, 5.698], [-10.153, 0.272, 6.578], [-23.157, -4.339, 6.578], [-2.865, 0.334, 6.524], [-15.869, -4.277, 6.524], [-6.642, 1.108, 6.206], [-19.646, -3.502, 6.206], [-12.234, -3.357, 6.301], [-25.238, -7.967, 6.301], [-3.799, -0.872, 6.6], [-16.803, -5.483, 6.6], [-11.198, -1.119, 6.672], [-24.201, -5.73, 6.672], [-0.454, 0.154, 6.848], [-13.458, -4.457, 6.848], [-7.737, 0.216, 6.794], [-20.74, -4.394, 6.794], [-3.781, 1.554, 6.367], [-16.784, -3.057, 6.367], [-9.745, -3.112, 6.532], [-22.748, -7.723, 6.532], [-1.946, 0.547, 7.758], [-14.949, -4.064, 7.758], [-8.841, 1.001, 7.563], [-21.845, -3.61, 7.563], [-11.101, -2.605, 7.008], [-24.104, -7.215, 7.008], [-5.375, 2.04, 6.966], [-18.378, -2.571, 6.966], [-7.082, -0.817, 7.722], [-20.085, -5.428, 7.722], [-14.3, -1.015, 7.93], [-1.296, 3.596, 7.93], [-11.295, -2.778, 8.524], [-24.299, -7.388, 8.524], [-5.792, 1.951, 8.684], [-18.795, -2.66, 8.684], [-7.218, -1.161, 9.461], [-20.222, -5.771, 9.461], [-1.533, 3.453, 9.464], [-14.536, -1.158, 9.464], [-3.398, -0.469, 9.555], [-16.401, -5.079, 9.555], [-10.554, -0.31, 9.564], [-23.557, -4.921, 9.564], [-2.412, 2.233, 9.752], [-15.415, -2.377, 9.752], [-8.168, -2.576, 9.836], [-21.171, -7.186, 9.836], [-11.553, -1.703, 9.888], [-24.557, -6.314, 9.888], [-5.867, 2.903, 9.888], [-18.871, -1.707, 9.888], [-0.629, 0.097, 9.94], [-13.633, -4.514, 9.94], [-8.131, 0.203, 10.088], [-21.132, -4.405, 10.08], [-13.194, -1.265, 10.16], [-26.197, -5.875, 10.161], [-5.647, -1.231, 10.129], [-18.65, -5.848, 10.134], [-9.575, 0.611, 10.319], [-22.576, -4.0, 10.318], [-2.253, 0.601, 10.305], [-15.255, -4.008, 10.294], [-5.378, 2.118, 11.108], [-18.356, -2.492, 11.101], [-11.05, -2.604, 11.293], [-24.041, -7.154, 11.321], [-9.869, 0.546, 11.849], [-22.859, -4.063, 11.849], [-2.563, 0.611, 12.051], [-15.548, -3.978, 12.041], [-5.695, 1.941, 12.812], [-18.654, -2.668, 12.808], [-11.366, -2.578, 12.798], [-24.343, -7.196, 12.827], [-1.827, 2.776, 13.092], [-14.823, -1.819, 13.126], [-7.394, -1.47, 12.004], [-20.386, -6.066, 12.002], [-12.162, -3.804, 13.225], [-25.13, -8.447, 13.183], [-6.693, 0.552, 13.341], [-19.654, -4.054, 13.323], [-8.383, -2.677, 12.906], [-21.344, -7.289, 12.915], [-2.654, 1.505, 13.297], [-15.627, -3.108, 13.3], [-12.11, -1.302, 13.148], [-25.09, -5.95, 13.271], [-5.104, -1.319, 13.21], [-18.049, -5.906, 13.159], [-9.987, -2.552, 13.511], [-22.952, -7.188, 13.525], [-4.136, 1.903, 13.534], [-17.107, -2.728, 13.57], [-6.583, -0.963, 13.211], [-19.533, -5.57, 13.185], [-13.614, -0.808, 13.971], [-26.654, -5.432, 13.977], [-2.205, 0.743, 14.55], [-15.132, -3.909, 14.52], [-7.378, -1.846, 14.257], [-20.278, -6.475, 14.244], [-14.41, 3.583, 16.348], [-13.566, 1.274, 16.353], [-15.111, -0.66, 16.377], [-15.94, 1.668, 16.167], [-17.519, -0.253, 16.226], [-19.117, -2.187, 16.434], [-18.405, 2.082, 16.382], [-19.921, 0.11, 16.419], [-21.49, -1.883, 16.284], [-23.045, -3.875, 16.428], [-22.297, 0.442, 16.421], [-23.877, -1.547, 16.406], [-25.396, -3.51, 16.363], [-26.952, -5.438, 16.381], [-26.242, -1.188, 16.347], [-27.727, -3.122, 16.358], [-29.319, -5.075, 16.217], [-30.881, -7.023, 16.372], [-30.131, -2.759, 16.311], [-31.711, -4.723, 16.389], [-33.251, -6.662, 16.422], [-34.839, -8.642, 16.428], [-34.08, -4.328, 16.422], [-35.614, -6.314, 16.291], [-37.217, -8.302, 16.366], [-38.035, -5.996, 16.372], [-12.503, 0.371, 18.314], [-13.308, 2.673, 18.301], [-14.891, 0.766, 18.27], [-15.706, 3.041, 18.295], [-17.25, 1.12, 18.229], [-18.791, -0.814, 18.308], [-16.447, -1.182, 18.288], [-19.631, 1.469, 18.341], [-21.191, -0.524, 18.301], [-22.744, -2.459, 18.296], [-20.382, -2.804, 18.327], [-23.575, -0.165, 18.334], [-25.136, -2.111, 18.305], [-26.693, -4.048, 18.315], [-24.326, -4.422, 18.317], [-27.512, -1.758, 18.313], [-29.063, -3.712, 18.249], [-30.599, -5.635, 18.272], [-28.254, -6.01, 18.321], [-31.43, -3.329, 18.294], [-32.983, -5.278, 18.325], [-34.569, -7.246, 18.306], [-32.175, -7.586, 18.336], [-35.38, -4.96, 18.311], [-36.93, -6.898, 18.283], [-36.136, -9.213, 18.313], [-14.418, 3.634, 20.373], [-13.601, 1.328, 20.373], [-15.161, -0.622, 20.373], [-15.979, 1.683, 20.373], [-17.539, -0.268, 20.373], [-19.1, -2.218, 20.373], [-18.356, 2.038, 20.373], [-19.917, 0.087, 20.373], [-21.477, -1.863, 20.373], [-23.038, -3.814, 20.373], [-22.295, 0.442, 20.373], [-23.855, -1.509, 20.373], [-25.416, -3.459, 20.373], [-26.976, -5.41, 20.373], [-26.233, -1.154, 20.373], [-27.793, -3.105, 20.373], [-29.354, -5.055, 20.373], [-30.914, -7.006, 20.373], [-30.171, -2.75, 20.373], [-31.732, -4.701, 20.373], [-33.292, -6.651, 20.373], [-34.852, -8.602, 20.373], [-34.109, -4.346, 20.373], [-35.67, -6.297, 20.373], [-37.23, -8.247, 20.373], [-38.048, -5.942, 20.373], [-12.536, 0.442, 22.377], [-13.353, 2.747, 22.377], [-14.914, 0.796, 22.377], [-15.731, 3.102, 22.377], [-17.291, 1.151, 22.377], [-18.852, -0.799, 22.377], [-16.474, -1.154, 22.377], [-19.669, 1.506, 22.377], [-21.23, -0.445, 22.377], [-22.79, -2.395, 22.377], [-20.412, -2.75, 22.377], [-23.607, -0.09, 22.377], [-25.168, -2.041, 22.377], [-26.728, -3.991, 22.377], [-24.35, -4.346, 22.377], [-27.546, -1.686, 22.377], [-29.106, -3.637, 22.377], [-30.666, -5.587, 22.377], [-28.289, -5.942, 22.377], [-31.484, -3.282, 22.377], [-33.044, -5.233, 22.377], [-34.605, -7.183, 22.377], [-32.227, -7.538, 22.377], [-35.422, -4.878, 22.377], [-36.982, -6.829, 22.377], [-36.165, -9.134, 22.377]]}, "notes_on_the_results": {"warnings": ["The ceramic's top, from which the height is taken, is at its highest O, and 0.25 Å above the bare face's. Of the atoms in its outer 1 Å, 2 of 10 O have risen by 0.42 to 0.45 Å and 2 of 2 Al have risen by 0.74 to 0.75 Å. The rest have kept their heights within 0.1 Å.", "The face's reconstructions come from short searches, so the film or the bare face may prefer yet another."]}, "run_times": ["search of a film's placings with PET-MAD (212 atoms): 708 s on 16 vCPUs (AMD EPYC).", "r²SCAN+rVV10 relaxation of a slab, 3 runs (104 to 212 atoms): 286 to 1,986 s each on 60 vCPUs (AMD EPYC, Intel Xeon).", "r²SCAN+rVV10 relaxation of a slab, 3 runs (108 atoms): 145 to 864 s each on 16 vCPUs (AMD EPYC).", "r²SCAN+rVV10 single point of a bare slab, 2 runs (108 atoms): 39 to 90 s each on 16 vCPUs (Intel Xeon).", "r²SCAN+rVV10 single point of a bare film, with spin, in the DFT code, 2 runs (104 atoms): 109 to 388 s each on 32 vCPUs (Intel Xeon).", "r²SCAN+rVV10 single point of a joined cell, with spin, in the DFT code, 2 runs (212 atoms): 450 to 504 s each on 32 vCPUs (Intel Xeon).", "r²SCAN+rVV10 single point of a crystal (18 atoms): 4 s on 16 vCPUs (AMD EPYC).", "HSE06 single point of a crystal (18 atoms): 16 s on 16 vCPUs (Intel Xeon).", "search of a film's placings with PET-MAD (212 atoms): 409 s on 16 vCPUs (Intel Xeon).", "r²SCAN+rVV10 relaxation of a joined cell, with spin, in the DFT code (212 atoms): 1,104 s on 32 vCPUs (Intel Xeon).", "r²SCAN+rVV10 relaxation of a bare slab, 3 runs (108 atoms): 76 to 1,043 s each on 16 vCPUs (AMD EPYC, Intel Xeon).", "r²SCAN+rVV10 relaxation of a bare film, with spin, in the DFT code, 2 runs (104 atoms): 301 to 703 s each on 32 vCPUs (AMD EPYC, Intel Xeon)."]}